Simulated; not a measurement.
{"title": "La dissolved in WC", "series": ["Guests in WC, on the W site", "La in conducting carbides, on a metal's site"], "method": "Plane-wave PAW DFT in our DFT code, in a neutral periodic cell of the ideal crystal, of fixed size, at 0 K, with no zero-point energy or spin–orbit coupling. The learned potentials PET-MAD-S 1.6 and PET-OMat-S 1.0 proposed starting structures, and give none of the values. r²SCAN relaxed them with quicker settings: a 2×2×2 k-mesh, a smearing of 0.2 eV, coarser grids, larger cores for a host's late metals, and plane waves that fade out around 390 eV. r²SCAN's energies are single points at those structures, on a 6×6×6 mesh (interpolated from a coarser one) with that cutoff at 390 eV and a search for lower electronic and magnetic states, and are extrapolated from a smearing of 0.1 eV to none. PBEsol, RPBE and optB86b-vdW gave single points on the coarse mesh, with spin only where r²SCAN has moments and with those structures stretched to each one's own lattice, and take r²SCAN's correction for the mesh.", "definitions": "A solution energy is that of putting one guest atom in the crystal, and is positive where that costs energy. The guest comes from double hexagonal close-packed La. A removed host atom goes to a reservoir at either of two limits. Each is where the host meets that pure element (body-centred cubic W; diamond) or, if that comes first, where the other element's vacancies cost nothing. Each method has its own limits, which are named as in r²SCAN. These are outer bounds, which ignore antisites, the host's other compounds and any that the guest would form. A relaxation volume is by how much the defect would swell the crystal at a fixed shape (which the bulk modulus also assumes), from the cell's pressure. The strain energy is roughly what that swelling would take off the solution energy, and hasn't been taken off. A route's highest saddle includes the making of any vacancy, and so is its activation energy in equilibrium, along its easiest direction. Routes and sites that aren't listed aren't compared, and may be lower.", "known_errors": "These solution energies haven't been checked against measurements. In compounds, activation energies were on average 51% off the measured ones, and 9 of 10 were too high. That misses our mark for the values. In tests, a final mesh 1.6 times as dense moved 9 solution energies by 0.03 eV on average (0.9% of their size, and 0.06 eV at most). Cells of twice the size moved 15 solution energies by 0.05 eV on average (1.4% of their size, and 0.19 eV at most). VASP in our DFT code's place moved 9 solution energies by 0.01 eV on average (0.3% of their size, and 0.03 eV at most).", "doubts": ["Some of these results are doubtful; see the notes after them."], "host": {"name": "WC", "structure": "WC type", "space_group": "P-6m2 (187)", "r²SCAN lattice constants, Å": [2.913, 2.913, 2.836], "r²SCAN bulk modulus, GPa": 404, "supercell": "128 sites, at least 11.34 Å from their images", "formation energy, eV per atom": {"r²SCAN": -0.23, "PBEsol": -0.25, "RPBE": -0.2, "optB86b-vdW": -0.25}, "r²SCAN mean Bader charges, e": {"W": 1.49, "C": -1.49}, "r²SCAN chemical potentials, in eV from the pure elements'": {"W-rich": {"W": 0.0, "C": -0.46}, "C-rich": {"W": -0.46, "C": 0.0}}}, "sites": {"on the W site": {"solution energy, eV": {"against pure W": {"r²SCAN": 7.19, "PBEsol": 6.83, "RPBE": 6.82, "optB86b-vdW": 6.72}, "W-rich": {"r²SCAN": 7.19, "PBEsol": 6.83, "RPBE": 6.82, "optB86b-vdW": 6.72}, "C-rich": {"r²SCAN": 6.73, "PBEsol": 6.33, "RPBE": 6.42, "optB86b-vdW": 6.22}}, "agreement": "r²SCAN, PBEsol, RPBE and optB86b-vdW put its value against pure W from 6.72 to 7.19 eV, a spread of 7% of r²SCAN's value.", "in r²SCAN": {"guest's nearest atoms' distances, Å": {"C": [2.38, 2.38, 2.38, 2.38, 2.38, 2.38], "W": [2.88, 2.88, 2.98, 2.98, 2.98, 2.98, 2.98, 2.98]}, "guest's Bader charge, e": 1.19, "guest's Bader volume, Å³": 15.0, "guest's moment, μB": 0.0, "relaxation volume, Å³": 10.9, "those distances in the perfect crystal, Å": {"C": [2.2, 2.2, 2.2, 2.2, 2.2, 2.2], "W": [2.84, 2.84]}, "guest's distance from the site, Å": 0.0, "largest move of a host atom, Å": 0.18, "strain energy of the fixed cell, eV": 0.11, "atoms around the guest (x y z from it, Å)": "C 1.58 -0.91 -1.53; C 1.58 -0.91 1.53; C 0.00 1.83 -1.53; C -1.58 -0.91 1.53; C -1.58 -0.91 -1.53; C 0.00 1.83 1.53; W 0.00 0.00 -2.88; W 0.00 0.00 2.88; W 1.50 -2.58 0.00; W 2.98 -0.01 0.00; W -1.50 -2.57 0.00; W 1.48 2.59 0.00; W -2.98 -0.01 0.00; W -1.48 2.59 0.00"}}}, "compared": {"W-rich": {"each route's highest saddle over the guest on its lowest site, eV": {"by W vacancies": {"r²SCAN": 8.47, "PBEsol": 8.86, "RPBE": 7.94, "optB86b-vdW": 8.52}}}, "C-rich": {"each route's highest saddle over the guest on its lowest site, eV": {"by W vacancies": {"r²SCAN": 8.01, "PBEsol": 8.37, "RPBE": 7.54, "optB86b-vdW": 8.03}}}}, "notes_on_the_results": {"doubts": ["In r²SCAN the guest and a vacancy on the W sites still attract by 0.23 eV when 5.05 Å apart. If that comes from the cell's size, that site's solution, binding and activation energies are off by up to as much.", "The route by W vacancies has doubts, which its own record lists."]}, "run_times": ["r²SCAN relaxation of the perfect supercell, in our DFT code (128 atoms): 47 s on 16 vCPUs (AMD EPYC).", "r²SCAN single points at the full cutoff, on the fine mesh with a search for lower electronic states, and on the coarse mesh, in our DFT code (128 atoms): 577 s on 16 vCPUs (AMD EPYC).", "single points in PBEsol, RPBE, optB86b-vdW, in our DFT code (128 atoms): 96 s on 8 vCPUs (AMD EPYC).", "relaxations of a reference crystal or molecule in each functional, in our DFT code, 8 runs (1 to 8 atoms): 4 to 21 s each on 8 vCPUs (AMD EPYC).", "a search for single sites' forms with the learned potential PET-OMat-S 1.0, which only proposes structures (128 atoms): 77 s on 4 vCPUs (AMD EPYC).", "r²SCAN relaxations of one site, in our DFT code (128 atoms): 170 s on 8 vCPUs (AMD EPYC 9755).", "r²SCAN single points at the full cutoff, on the fine mesh with a search for lower electronic states, and on the coarse mesh, in our DFT code (128 atoms): 36 s on one H100.", "single points in PBEsol, RPBE, optB86b-vdW, in our DFT code (128 atoms): 17 s on one H100."]}